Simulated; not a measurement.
{"material": "amorphous Sb₅₀S₂₈Te₂₂", "family": "selector and phase-change alloys", "design": {"base": "Sb", "second": "S", "second_percent": 28, "third": "Te", "third_percent": 22, "fourth": null, "fourth_percent": 0}, "nominal_atomic_percent": {"S": 28.0, "Sb": 50.0, "Te": 22.0}, "method": "One cell of this glass, which learned potentials quenched from the melt and DFT then relaxed. One cell's values scatter about the glass's. The melts were cooled under a load, which was chosen to bring six trial glasses near their measured densities. So fast a quench leaves more disorder than a real glass has, and the composition may really crystallise or unmix. VASP then calculated the cells in r²SCAN+rVV10 at one k-point, without spin. A cell counts as relaxed if no force is over 0.15 eV/Å. A learned potential proposes how the ions follow a strain or a field, and directions in which it slides are pinned. That can leave one cell's modulus a fifth too high. The moduli are Voigt's averages, an upper bound. Neighbours are counted within 0.4 Å of the sum of their covalent radii but not across four-membered rings, and their means are over the atoms. The mean bond length averages each kind of bond's median. The formation energy is from the elements' crystals and molecules, whose runs had their own cutoff and k-meshes, with no correction. The electrons' responses are plain r²SCAN's. The spectrum is of independent electrons on a finer mesh, with the empty bands raised by HSE06's shift. Tauc's line is fitted where α is 100,000 to 400,000 per cm. The index is at 1550 nm, from that spectrum alone. The index leaves out the defects' absorption, below the Tauc gap or under 0.25 eV in r²SCAN. A nearly gapless cell's index can be a fifth from the others'.", "check_against_measurements": {"summary": "Against measurements on chalcogenide films and glasses, this method's mean error, and its root-mean-square error in a change, were: density 3% low and 4% (32 cases, and 1 with no value); Young's modulus 14% low and 20% (32 cases); index 7% high and 11% (18 cases); dielectric constant κ 4% high and 24% (8 cases, and 2 with no value); Tauc gap 22% low and 29% (27 cases). Over amorphous materials of all sorts, they were 1% high and 2% for 50 bond lengths, and 1% high and 13% for 53 coordination numbers. Between like materials the Tauc gap did no better than predicting no change. There were too few cases to judge dielectric constant κ. No formation energy or thermal conductivity was compared.", "properties": {"density": {"bar": "met", "least_change_taken_as_resolved": "10%"}, "Young's modulus": {"bar": "missed, with an error in a change of 20%, against a bar of 13% and 44% for predicting no change", "least_change_taken_as_resolved": "22%"}, "refractive index": {"bar": "missed, with an error in a change of 11%, against a bar of 3.5% and 22% for predicting no change", "least_change_taken_as_resolved": "13%"}, "mean bond length": {"bar": "missed, with an error in a change of 2.7% among films, against a bar of 2% and 22% for predicting no change", "least_change_taken_as_resolved": "4%"}, "mean coordination number": {"bar": "missed, with an error in a change of 13% (15% among films), against a bar of 10% and 69% for predicting no change", "least_change_taken_as_resolved": "17%"}}, "failed": {"Tauc gap, between like materials": "an error in a change of 29%, against a bar of 9% and 24% for predicting no change"}}, "atoms_in_the_cell": {"S": 28, "Sb": 50, "Te": 22}, "density_g_per_cm3": 5.166, "youngs_modulus_gpa": 21.033, "mean_coordination": 2.62, "mean_bond_length_angstrom": 2.719, "formation_energy_ev_per_atom": -0.065, "static_dielectric_constant": 30.776, "refractive_index": 3.949, "tauc_gap_ev": 0.877, "bulk_modulus_gpa": 17.38, "shear_modulus_gpa": 8.1, "electronic_dielectric_constant": 14.506, "hse06_gap_between_levels_at_gamma_ev": 1.135, "failures": [], "structure_from_the_learned_potential": {"cubic_cell_side_angstrom": 14.445, "positions_angstrom": {"S": [[14.097, 14.065, 3.224], [9.852, 3.053, 7.135], [12.808, 7.583, 0.919], [3.534, 8.938, 5.61], [6.9, 7.521, 5.237], [13.651, 10.448, 13.706], [13.141, 6.975, 4.558], [5.159, 6.845, 10.882], [14.349, 4.173, 14.362], [5.136, 1.002, 9.565], [14.361, 9.88, 6.587], [7.35, 8.1, 1.81], [3.671, 10.446, 2.539], [0.074, 10.162, 3.007], [6.4, 1.599, 6.17], [10.692, 3.657, 0.77], [1.932, 2.891, 2.526], [8.401, 5.74, 10.615], [6.78, 11.79, 2.19], [14.351, 9.473, 10.656], [9.67, 6.828, 13.765], [2.794, 1.791, 7.164], [4.662, 6.818, 0.013], [1.796, 5.029, 5.171], [10.467, 5.018, 4.048], [1.781, 6.54, 2.04], [11.92, 7.089, 10.797], [9.502, 0.556, 4.718]], "Sb": [[9.057, 8.326, 4.282], [1.335, 1.046, 5.171], [13.084, 8.347, 8.954], [10.405, 13.062, 3.401], [0.584, 8.629, 0.535], [5.456, 2.946, 1.081], [8.793, 11.253, 5.021], [7.122, 7.525, 9.554], [8.047, 9.991, 10.81], [2.386, 5.315, 14.398], [5.049, 7.382, 2.382], [4.394, 2.944, 5.57], [14.182, 1.191, 12.078], [12.782, 13.117, 5.294], [3.368, 11.131, 0.177], [14.291, 3.947, 11.251], [12.487, 1.457, 2.59], [1.054, 7.52, 5.519], [1.541, 12.287, 11.957], [10.59, 5.462, 9.534], [13.784, 11.889, 10.114], [11.822, 5.526, 6.004], [0.385, 1.961, 0.844], [12.677, 10.287, 4.869], [4.935, 13.601, 0.305], [4.346, 8.645, 12.367], [1.945, 11.901, 3.467], [10.687, 0.676, 6.865], [6.179, 11.835, 9.65], [7.048, 2.139, 8.498], [3.469, 1.253, 13.212], [2.14, 0.38, 10.79], [7.715, 5.813, 6.818], [11.523, 8.985, 13.696], [6.01, 1.499, 11.819], [1.876, 4.233, 8.077], [8.482, 5.874, 1.328], [4.532, 8.489, 7.805], [6.468, 13.502, 3.918], [8.871, 12.859, 0.95], [8.634, 3.62, 5.026], [13.272, 12.004, 1.205], [2.341, 11.136, 6.279], [8.982, 2.491, 13.81], [10.361, 13.893, 11.602], [11.653, 5.268, 13.592], [6.943, 4.625, 13.648], [1.312, 13.171, 0.27], [0.332, 4.721, 3.211], [6.611, 10.434, 7.164]], "Te": [[8.573, 14.162, 8.601], [1.276, 7.171, 12.565], [3.64, 10.421, 9.852], [1.234, 7.137, 8.38], [13.69, 3.321, 8.509], [12.519, 0.339, 9.977], [4.96, 4.964, 7.452], [10.895, 3.389, 11.455], [2.671, 3.963, 10.83], [7.769, 1.467, 1.84], [3.932, 0.093, 3.193], [0.511, 13.616, 7.113], [6.886, 9.673, 13.276], [5.007, 12.531, 6.229], [10.71, 11.478, 7.111], [5.903, 4.765, 3.221], [10.234, 10.278, 1.426], [11.572, 14.14, 14.229], [10.203, 7.792, 6.944], [11.211, 11.268, 11.127], [6.839, 13.34, 12.587], [13.251, 2.588, 5.156]]}}, "structure_relaxed_by_dft": {"cubic_cell_side_angstrom": 14.656, "positions_angstrom": {"S": [[14.174, 14.241, 3.172], [10.017, 3.178, 7.183], [13.03, 7.577, 0.885], [3.753, 9.268, 5.585], [7.049, 7.808, 5.4], [13.77, 10.521, 13.88], [13.53, 7.065, 4.69], [5.747, 6.925, 11.226], [14.583, 4.222, 14.58], [5.183, 1.031, 9.46], [0.048, 10.015, 6.632], [7.709, 7.914, 1.788], [3.631, 10.682, 2.308], [0.147, 10.221, 3.082], [6.605, 1.736, 6.12], [10.964, 3.527, 0.603], [1.996, 2.961, 2.628], [9.48, 7.717, 11.061], [6.863, 11.556, 2.691], [13.982, 9.38, 10.985], [9.866, 6.758, 14.238], [2.827, 1.826, 7.067], [4.862, 6.729, 0.01], [1.942, 5.14, 5.254], [10.764, 5.17, 4.163], [1.809, 6.658, 2.006], [12.585, 6.311, 10.278], [9.656, 0.579, 4.752]], "Sb": [[9.261, 8.568, 4.509], [1.315, 0.952, 5.171], [13.318, 8.278, 8.948], [10.448, 13.157, 3.541], [0.572, 8.675, 0.562], [5.533, 2.959, 1.101], [8.984, 11.44, 5.408], [7.36, 8.201, 9.914], [7.485, 10.838, 11.197], [2.245, 5.283, 14.612], [5.353, 7.568, 2.31], [4.528, 2.979, 5.557], [14.455, 1.078, 12.23], [12.894, 13.233, 5.436], [3.476, 11.393, 14.591], [14.536, 3.842, 11.321], [12.734, 1.548, 2.623], [1.201, 7.651, 5.598], [1.436, 12.261, 11.823], [10.254, 5.867, 9.685], [13.667, 11.799, 10.236], [12.119, 5.66, 6.131], [0.46, 2.023, 0.948], [13.045, 10.401, 4.862], [5.09, 13.861, 0.108], [4.812, 8.517, 12.897], [1.957, 12.103, 3.359], [10.77, 0.756, 6.958], [4.983, 12.018, 10.301], [7.154, 2.213, 8.502], [3.45, 1.141, 13.21], [2.098, 0.205, 10.782], [7.824, 6.012, 6.954], [11.717, 9.036, 13.982], [5.87, 1.795, 11.678], [2.009, 4.18, 8.181], [8.651, 5.582, 1.438], [4.881, 8.905, 7.727], [6.528, 13.633, 4.071], [8.716, 12.471, 1.269], [8.825, 3.864, 5.102], [13.486, 12.185, 1.119], [2.394, 11.34, 6.247], [9.087, 2.274, 14.119], [10.585, 14.185, 11.956], [11.639, 5.159, 13.543], [7.167, 4.472, 13.86], [1.269, 13.286, 14.567], [0.425, 4.81, 3.353], [6.515, 11.341, 7.892]], "Te": [[8.709, 14.48, 8.728], [1.385, 7.261, 12.793], [3.055, 10.061, 9.631], [1.269, 7.164, 8.436], [14.108, 3.123, 8.588], [12.711, 0.268, 10.196], [5.087, 5.046, 7.431], [10.397, 3.586, 11.443], [2.694, 3.932, 11.013], [7.857, 1.626, 2.002], [4.037, 0.01, 3.215], [0.445, 13.783, 7.208], [7.268, 9.76, 13.755], [4.919, 13.04, 6.362], [11.054, 11.724, 7.353], [5.744, 4.896, 3.204], [10.549, 10.266, 1.654], [11.671, 14.217, 14.632], [10.444, 7.896, 7.018], [11.05, 11.465, 11.408], [7.076, 14.062, 12.648], [13.568, 2.625, 5.199]]}}, "run_times": ["melt and quench on a learned NEP in LAMMPS, and an anneal on PET-MAD-S 1.6, 6 runs (100 atoms): 879 to 1,109 s each on 4 vCPUs (AMD EPYC).", "r²SCAN+rVV10 relaxation in VASP, 6 runs (100 atoms): 1,063 to 1,479 s each on 16 vCPUs (AMD EPYC, Intel Xeon).", "r²SCAN response to a field in VASP, with no result, 2 runs: 6,597 to 9,078 s each on 16 vCPUs (AMD EPYC).", "r²SCAN+rVV10 elastic constants in VASP, 6 runs (100 atoms): 1,100 to 3,497 s each on 16 vCPUs (AMD EPYC, Intel Xeon).", "HSE06 levels in VASP, 4 runs (100 atoms): 159 to 225 s each on 16 vCPUs (AMD EPYC, Intel Xeon).", "r²SCAN optical spectrum in VASP, 4 runs (100 atoms): 508 to 716 s each on 16 vCPUs (AMD EPYC, Intel Xeon).", "r²SCAN response to a field in VASP, 2 runs (100 atoms): 4,862 to 5,898 s each on 16 vCPUs (AMD EPYC, Intel Xeon).", "r²SCAN+rVV10 force constants in VASP, 2 runs (100 atoms): 653 to 887 s each on 16 vCPUs (AMD EPYC)."]}